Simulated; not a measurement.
{"series": "on β-Si₃N₄(0001) with 6.0 NH₂ and 6.0 NH per nm²: first AlMe₃ monomer binds at N–H and loses Me as CH₄; then NH₃ replaces the grafted group's Me with NH₂, releasing CH₄ (twice); and in this step AlL₃ binds at the grafted group's N–H and loses L as HL", "what_changes": "the ligand L", "about": "These values are gathered from the members' own records, and the series may have further members that aren't given here. A pair of members is compared in the methods that have both. The methods disagree on it if two put it in opposite orders, each by more than any stated margin, and it's otherwise too close to tell if one is within that margin. Signs are counted likewise. A percentage is null where the mean size is within the margin. Agreement between methods doesn't show that they're right.", "quantities": [{"quantity": "the barrier from the lowest earlier minimum on the surface to the saddle, in eV", "methods_and_checks": ["Plane-wave PAW DFT on slabs in VASP 6.6.1, with no zero-point terms. A learned potential proposed the structures, r²SCAN+rVV10 converged them, and any other method is a single point on those. This sort of step missed our check against measurements. Against 4 measured apparent activation energies, of silanes with silica's OH and of water with Al–CH₃, with zero-point terms added, r²SCAN+rVV10 was off by 0.27 eV on average (31% of their mean size), and too low in 2. On the same structures the error was 0.26 eV (30%) in HSE06-D3(BJ), 0.28 eV (33%) in rev-vdW-DF2, 0.48 eV (56%) in RPBE. Of 5 differences over 0.3 eV between those cases, r²SCAN+rVV10 had the right sign in 3, and was off by 0.45 eV (55%) on average. One reference was measured in supercritical CO₂, and one is our slope through two measured rates. No barrier of a metal precursor, or on a nitride, was checked. As a rough test of energies, one molecule's ligand exchanges in r²SCAN+rVV10 released this share of a whole cycle's measured heat, which includes the film's condensation: 72% for Al₂O₃. These checks, and any counts of repeated searches, are from calculations in our DFT code, another code. On our DFT code's structures for 81 cases, VASP's barriers and energies differed from that code's by a mean 0.016 eV in r²SCAN+rVV10 (1.4% of their mean size), by 0.009 eV or less in HSE06-D3(BJ) and RPBE (under 1%), and by 0.031 eV in rev-vdW-DF2 (3%). In the 38 quickest of 64 cases that were repeated whole, r²SCAN+rVV10's values differed by a median 0.013 eV (1%). But three of those searches ended with another path or site, and had values up to fourfold, or 1.5 eV, apart. RPBE has no dispersion term, so can put a state that dispersion binds, as it does a large adsorbed molecule, far too high. The methods' agreement is therefore also counted without it."], "members": [{"member": "Cl (monomer)", "note": "In such a lowest product the bridging N usually keeps both its H atoms, and the graft can gain a further bond to the surface, which the value includes.", "r²SCAN+rVV10": 0.91, "HSE06-D3(BJ)": 0.91, "rev-vdW-DF2": 0.83, "RPBE": 1.01}, {"member": "Me (monomer)", "note": "Its own record lists a doubt. In such a lowest product the bridging N usually keeps both its H atoms, and the graft can gain a further bond to the surface, which the value includes.", "r²SCAN+rVV10": 1.1, "HSE06-D3(BJ)": 1.12, "rev-vdW-DF2": 1.07, "RPBE": 1.35}], "agreement": {"margin": 0.03, "all methods but RPBE": {"on_each_member's_sign": {"agree": 2, "disagree": 0}, "on_each_pair's_order": {"agree": 1, "disagree": 0}}, "all methods": {"on_each_member's_sign": {"agree": 2, "disagree": 0}, "on_each_pair's_order": {"agree": 1, "disagree": 0}}, "HSE06-D3(BJ) against r²SCAN+rVV10": {"on_each_member's_sign": {"agree": 2, "disagree": 0}, "on_each_pair's_order": {"agree": 1, "disagree": 0}, "mean_difference": 0.01, "mean_absolute_difference_as_percent_of_the_mean_size": 1.0, "mean_absolute_difference_in_changes_between_members_as_percent_of_their_mean_size": 10.5}, "rev-vdW-DF2 against r²SCAN+rVV10": {"on_each_member's_sign": {"agree": 2, "disagree": 0}, "on_each_pair's_order": {"agree": 1, "disagree": 0}, "mean_difference": -0.055, "mean_absolute_difference_as_percent_of_the_mean_size": 5.5, "mean_absolute_difference_in_changes_between_members_as_percent_of_their_mean_size": 26.3}, "RPBE against r²SCAN+rVV10": {"on_each_member's_sign": {"agree": 2, "disagree": 0}, "on_each_pair's_order": {"agree": 1, "disagree": 0}, "mean_difference": 0.175, "mean_absolute_difference_as_percent_of_the_mean_size": 17.4, "mean_absolute_difference_in_changes_between_members_as_percent_of_their_mean_size": 78.9}}}, {"quantity": "the largest rise on the whole way from the reactants to the products, any desorption included, in eV", "methods_and_checks": ["Plane-wave PAW DFT on slabs in VASP 6.6.1, with no zero-point terms. A learned potential proposed the structures, r²SCAN+rVV10 converged them, and any other method is a single point on those. This sort of step missed our check against measurements. Against 4 measured apparent activation energies, of silanes with silica's OH and of water with Al–CH₃, with zero-point terms added, r²SCAN+rVV10 was off by 0.27 eV on average (31% of their mean size), and too low in 2. On the same structures the error was 0.26 eV (30%) in HSE06-D3(BJ), 0.28 eV (33%) in rev-vdW-DF2, 0.48 eV (56%) in RPBE. Of 5 differences over 0.3 eV between those cases, r²SCAN+rVV10 had the right sign in 3, and was off by 0.45 eV (55%) on average. One reference was measured in supercritical CO₂, and one is our slope through two measured rates. No barrier of a metal precursor, or on a nitride, was checked. As a rough test of energies, one molecule's ligand exchanges in r²SCAN+rVV10 released this share of a whole cycle's measured heat, which includes the film's condensation: 72% for Al₂O₃. These checks, and any counts of repeated searches, are from calculations in our DFT code, another code. On our DFT code's structures for 81 cases, VASP's barriers and energies differed from that code's by a mean 0.016 eV in r²SCAN+rVV10 (1.4% of their mean size), by 0.009 eV or less in HSE06-D3(BJ) and RPBE (under 1%), and by 0.031 eV in rev-vdW-DF2 (3%). In the 38 quickest of 64 cases that were repeated whole, r²SCAN+rVV10's values differed by a median 0.013 eV (1%). But three of those searches ended with another path or site, and had values up to fourfold, or 1.5 eV, apart. RPBE has no dispersion term, so can put a state that dispersion binds, as it does a large adsorbed molecule, far too high. The methods' agreement is therefore also counted without it."], "members": [{"member": "Cl (monomer)", "note": "In such a lowest product the bridging N usually keeps both its H atoms, and the graft can gain a further bond to the surface, which the value includes.", "r²SCAN+rVV10": 1.79, "HSE06-D3(BJ)": 1.75, "rev-vdW-DF2": 1.67, "RPBE": 1.36}, {"member": "Me (monomer)", "note": "Its own record lists a doubt. In such a lowest product the bridging N usually keeps both its H atoms, and the graft can gain a further bond to the surface, which the value includes.", "r²SCAN+rVV10": 1.1, "HSE06-D3(BJ)": 1.12, "rev-vdW-DF2": 1.07, "RPBE": 1.35}], "agreement": {"margin": 0.03, "all methods but RPBE": {"on_each_member's_sign": {"agree": 2, "disagree": 0}, "on_each_pair's_order": {"agree": 1, "disagree": 0}}, "all methods": {"on_each_member's_sign": {"agree": 2, "disagree": 0}, "on_each_pair's_order": {"agree": 0, "disagree": 0, "too_close_to_tell": 1}}, "HSE06-D3(BJ) against r²SCAN+rVV10": {"on_each_member's_sign": {"agree": 2, "disagree": 0}, "on_each_pair's_order": {"agree": 1, "disagree": 0}, "mean_difference": -0.01, "mean_absolute_difference_as_percent_of_the_mean_size": 2.1, "mean_absolute_difference_in_changes_between_members_as_percent_of_their_mean_size": 8.7}, "rev-vdW-DF2 against r²SCAN+rVV10": {"on_each_member's_sign": {"agree": 2, "disagree": 0}, "on_each_pair's_order": {"agree": 1, "disagree": 0}, "mean_difference": -0.075, "mean_absolute_difference_as_percent_of_the_mean_size": 5.2, "mean_absolute_difference_in_changes_between_members_as_percent_of_their_mean_size": 13.0}, "RPBE against r²SCAN+rVV10": {"on_each_member's_sign": {"agree": 2, "disagree": 0}, "on_each_pair's_order": {"agree": 0, "disagree": 0, "too_close_to_tell": 1}, "mean_difference": -0.09, "mean_absolute_difference_as_percent_of_the_mean_size": 23.5, "mean_absolute_difference_in_changes_between_members_as_percent_of_their_mean_size": 98.6}}}, {"quantity": "the saddle's energy from the gas, in eV", "methods_and_checks": ["Plane-wave PAW DFT on slabs in VASP 6.6.1, with no zero-point terms. A learned potential proposed the structures, r²SCAN+rVV10 converged them, and any other method is a single point on those. This sort of step missed our check against measurements. Against 4 measured apparent activation energies, of silanes with silica's OH and of water with Al–CH₃, with zero-point terms added, r²SCAN+rVV10 was off by 0.27 eV on average (31% of their mean size), and too low in 2. On the same structures the error was 0.26 eV (30%) in HSE06-D3(BJ), 0.28 eV (33%) in rev-vdW-DF2, 0.48 eV (56%) in RPBE. Of 5 differences over 0.3 eV between those cases, r²SCAN+rVV10 had the right sign in 3, and was off by 0.45 eV (55%) on average. One reference was measured in supercritical CO₂, and one is our slope through two measured rates. No barrier of a metal precursor, or on a nitride, was checked. As a rough test of energies, one molecule's ligand exchanges in r²SCAN+rVV10 released this share of a whole cycle's measured heat, which includes the film's condensation: 72% for Al₂O₃. These checks, and any counts of repeated searches, are from calculations in our DFT code, another code. On our DFT code's structures for 81 cases, VASP's barriers and energies differed from that code's by a mean 0.016 eV in r²SCAN+rVV10 (1.4% of their mean size), by 0.009 eV or less in HSE06-D3(BJ) and RPBE (under 1%), and by 0.031 eV in rev-vdW-DF2 (3%). In the 38 quickest of 64 cases that were repeated whole, r²SCAN+rVV10's values differed by a median 0.013 eV (1%). But three of those searches ended with another path or site, and had values up to fourfold, or 1.5 eV, apart. RPBE has no dispersion term, so can put a state that dispersion binds, as it does a large adsorbed molecule, far too high. The methods' agreement is therefore also counted without it."], "members": [{"member": "Cl (monomer)", "note": "In such a lowest product the bridging N usually keeps both its H atoms, and the graft can gain a further bond to the surface, which the value includes.", "r²SCAN+rVV10": -1.88, "HSE06-D3(BJ)": -1.99, "rev-vdW-DF2": -1.76, "RPBE": -0.86}, {"member": "Me (monomer)", "note": "Its own record lists a doubt. In such a lowest product the bridging N usually keeps both its H atoms, and the graft can gain a further bond to the surface, which the value includes.", "r²SCAN+rVV10": -0.7, "HSE06-D3(BJ)": -0.71, "rev-vdW-DF2": -0.55, "RPBE": 0.5}], "agreement": {"margin": 0.03, "all methods but RPBE": {"on_each_member's_sign": {"agree": 2, "disagree": 0}, "on_each_pair's_order": {"agree": 1, "disagree": 0}}, "all methods": {"on_each_member's_sign": {"agree": 1, "disagree": 1}, "on_each_pair's_order": {"agree": 1, "disagree": 0}}, "HSE06-D3(BJ) against r²SCAN+rVV10": {"on_each_member's_sign": {"agree": 2, "disagree": 0}, "on_each_pair's_order": {"agree": 1, "disagree": 0}, "mean_difference": -0.06, "mean_absolute_difference_as_percent_of_the_mean_size": 4.7, "mean_absolute_difference_in_changes_between_members_as_percent_of_their_mean_size": 8.5}, "rev-vdW-DF2 against r²SCAN+rVV10": {"on_each_member's_sign": {"agree": 2, "disagree": 0}, "on_each_pair's_order": {"agree": 1, "disagree": 0}, "mean_difference": 0.135, "mean_absolute_difference_as_percent_of_the_mean_size": 10.5, "mean_absolute_difference_in_changes_between_members_as_percent_of_their_mean_size": 2.5}, "RPBE against r²SCAN+rVV10": {"on_each_member's_sign": {"agree": 1, "disagree": 1}, "on_each_pair's_order": {"agree": 1, "disagree": 0}, "mean_difference": 1.11, "mean_absolute_difference_as_percent_of_the_mean_size": 86.0, "mean_absolute_difference_in_changes_between_members_as_percent_of_their_mean_size": 15.3}}}, {"quantity": "the adsorption energy, in eV", "methods_and_checks": ["Plane-wave PAW DFT on slabs in VASP 6.6.1, with no zero-point terms. A learned potential proposed the structures, r²SCAN+rVV10 converged them, and any other method is a single point on those. This sort of step missed our check against measurements. Against 4 measured apparent activation energies, of silanes with silica's OH and of water with Al–CH₃, with zero-point terms added, r²SCAN+rVV10 was off by 0.27 eV on average (31% of their mean size), and too low in 2. On the same structures the error was 0.26 eV (30%) in HSE06-D3(BJ), 0.28 eV (33%) in rev-vdW-DF2, 0.48 eV (56%) in RPBE. Of 5 differences over 0.3 eV between those cases, r²SCAN+rVV10 had the right sign in 3, and was off by 0.45 eV (55%) on average. One reference was measured in supercritical CO₂, and one is our slope through two measured rates. No barrier of a metal precursor, or on a nitride, was checked. As a rough test of energies, one molecule's ligand exchanges in r²SCAN+rVV10 released this share of a whole cycle's measured heat, which includes the film's condensation: 72% for Al₂O₃. These checks, and any counts of repeated searches, are from calculations in our DFT code, another code. On our DFT code's structures for 81 cases, VASP's barriers and energies differed from that code's by a mean 0.016 eV in r²SCAN+rVV10 (1.4% of their mean size), by 0.009 eV or less in HSE06-D3(BJ) and RPBE (under 1%), and by 0.031 eV in rev-vdW-DF2 (3%). In the 38 quickest of 64 cases that were repeated whole, r²SCAN+rVV10's values differed by a median 0.013 eV (1%). But three of those searches ended with another path or site, and had values up to fourfold, or 1.5 eV, apart. RPBE has no dispersion term, so can put a state that dispersion binds, as it does a large adsorbed molecule, far too high. The methods' agreement is therefore also counted without it."], "members": [{"member": "Cl (monomer)", "note": "In such a lowest product the bridging N usually keeps both its H atoms, and the graft can gain a further bond to the surface, which the value includes.", "r²SCAN+rVV10": -2.79, "HSE06-D3(BJ)": -2.89, "rev-vdW-DF2": -2.59, "RPBE": -1.87}, {"member": "Me (monomer)", "note": "Its own record lists a doubt. In such a lowest product the bridging N usually keeps both its H atoms, and the graft can gain a further bond to the surface, which the value includes.", "r²SCAN+rVV10": -1.8, "HSE06-D3(BJ)": -1.83, "rev-vdW-DF2": -1.62, "RPBE": -0.85}], "agreement": {"margin": 0.03, "all methods but RPBE": {"on_each_member's_sign": {"agree": 2, "disagree": 0}, "on_each_pair's_order": {"agree": 1, "disagree": 0}}, "all methods": {"on_each_member's_sign": {"agree": 2, "disagree": 0}, "on_each_pair's_order": {"agree": 1, "disagree": 0}}, "HSE06-D3(BJ) against r²SCAN+rVV10": {"on_each_member's_sign": {"agree": 2, "disagree": 0}, "on_each_pair's_order": {"agree": 1, "disagree": 0}, "mean_difference": -0.065, "mean_absolute_difference_as_percent_of_the_mean_size": 2.8, "mean_absolute_difference_in_changes_between_members_as_percent_of_their_mean_size": 7.1}, "rev-vdW-DF2 against r²SCAN+rVV10": {"on_each_member's_sign": {"agree": 2, "disagree": 0}, "on_each_pair's_order": {"agree": 1, "disagree": 0}, "mean_difference": 0.19, "mean_absolute_difference_as_percent_of_the_mean_size": 8.3, "mean_absolute_difference_in_changes_between_members_as_percent_of_their_mean_size": 2.0}, "RPBE against r²SCAN+rVV10": {"on_each_member's_sign": {"agree": 2, "disagree": 0}, "on_each_pair's_order": {"agree": 1, "disagree": 0}, "mean_difference": 0.935, "mean_absolute_difference_as_percent_of_the_mean_size": 40.7, "mean_absolute_difference_in_changes_between_members_as_percent_of_their_mean_size": 3.0}}}, {"quantity": "the reaction energy, in eV", "methods_and_checks": ["Plane-wave PAW DFT on slabs in VASP 6.6.1, with no zero-point terms. A learned potential proposed the structures, r²SCAN+rVV10 converged them, and any other method is a single point on those. This sort of step missed our check against measurements. Against 4 measured apparent activation energies, of silanes with silica's OH and of water with Al–CH₃, with zero-point terms added, r²SCAN+rVV10 was off by 0.27 eV on average (31% of their mean size), and too low in 2. On the same structures the error was 0.26 eV (30%) in HSE06-D3(BJ), 0.28 eV (33%) in rev-vdW-DF2, 0.48 eV (56%) in RPBE. Of 5 differences over 0.3 eV between those cases, r²SCAN+rVV10 had the right sign in 3, and was off by 0.45 eV (55%) on average. One reference was measured in supercritical CO₂, and one is our slope through two measured rates. No barrier of a metal precursor, or on a nitride, was checked. As a rough test of energies, one molecule's ligand exchanges in r²SCAN+rVV10 released this share of a whole cycle's measured heat, which includes the film's condensation: 72% for Al₂O₃. These checks, and any counts of repeated searches, are from calculations in our DFT code, another code. On our DFT code's structures for 81 cases, VASP's barriers and energies differed from that code's by a mean 0.016 eV in r²SCAN+rVV10 (1.4% of their mean size), by 0.009 eV or less in HSE06-D3(BJ) and RPBE (under 1%), and by 0.031 eV in rev-vdW-DF2 (3%). In the 38 quickest of 64 cases that were repeated whole, r²SCAN+rVV10's values differed by a median 0.013 eV (1%). But three of those searches ended with another path or site, and had values up to fourfold, or 1.5 eV, apart. RPBE has no dispersion term, so can put a state that dispersion binds, as it does a large adsorbed molecule, far too high. The methods' agreement is therefore also counted without it."], "members": [{"member": "Cl (monomer)", "note": "In such a lowest product the bridging N usually keeps both its H atoms, and the graft can gain a further bond to the surface, which the value includes.", "r²SCAN+rVV10": -1.5, "HSE06-D3(BJ)": -1.64, "rev-vdW-DF2": -1.36, "RPBE": -1.06}, {"member": "Me (monomer)", "note": "Its own record lists a doubt. In such a lowest product the bridging N usually keeps both its H atoms, and the graft can gain a further bond to the surface, which the value includes.", "r²SCAN+rVV10": -2.79, "HSE06-D3(BJ)": -2.82, "rev-vdW-DF2": -2.6, "RPBE": -2.27}], "agreement": {"margin": 0.03, "all methods but RPBE": {"on_each_member's_sign": {"agree": 2, "disagree": 0}, "on_each_pair's_order": {"agree": 1, "disagree": 0}}, "all methods": {"on_each_member's_sign": {"agree": 2, "disagree": 0}, "on_each_pair's_order": {"agree": 1, "disagree": 0}}, "HSE06-D3(BJ) against r²SCAN+rVV10": {"on_each_member's_sign": {"agree": 2, "disagree": 0}, "on_each_pair's_order": {"agree": 1, "disagree": 0}, "mean_difference": -0.085, "mean_absolute_difference_as_percent_of_the_mean_size": 4.0, "mean_absolute_difference_in_changes_between_members_as_percent_of_their_mean_size": 8.5}, "rev-vdW-DF2 against r²SCAN+rVV10": {"on_each_member's_sign": {"agree": 2, "disagree": 0}, "on_each_pair's_order": {"agree": 1, "disagree": 0}, "mean_difference": 0.165, "mean_absolute_difference_as_percent_of_the_mean_size": 7.7, "mean_absolute_difference_in_changes_between_members_as_percent_of_their_mean_size": 3.9}, "RPBE against r²SCAN+rVV10": {"on_each_member's_sign": {"agree": 2, "disagree": 0}, "on_each_pair's_order": {"agree": 1, "disagree": 0}, "mean_difference": 0.48, "mean_absolute_difference_as_percent_of_the_mean_size": 22.4, "mean_absolute_difference_in_changes_between_members_as_percent_of_their_mean_size": 6.2}}}]}